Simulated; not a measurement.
{"formula": "MgTi2(PO4)3", "space_group": "R-3c", "property": "electric field gradients and quadrupole couplings", "method": {"name": "r²SCAN+U (U = 1.4 eV on Ti)", "program": "dft", "known_error": "In our tests on 74 crystals, none a known magnet or with a U, 83 quadrupole couplings lay typically 10% from the measured ones, but small ones can be far off, and in four salts with nearly degenerate d orbitals Fe's Mössbauer splittings were mostly 1.6 to 3 times too large."}, "notes": ["The gradients are for atoms at rest. Vzz is the tensor's principal value of largest size. A coupling is the size of eQVzz/h, for the isotope's tabulated quadrupole moment Q (Stone, IAEA, INDC(NDS)-0833, 2021). A site's number counts its element's sites in the structure's order.", "The gradients are those of the magnetic state, whose order, uneven filling of the orbitals or slight distortion can give a site a gradient or an asymmetry that the structure's symmetry forbids. Where it makes a site's atoms differ, the largest is given. An NQR line leaves out the hyperfine field of that order, which would split it.", "The remaining notes are on the crystal's structure and ground state.", "r²SCAN+U can choose the wrong magnetic order, or give one to a crystal that really has none.", "A U can give moments to a compound with one d electron that really has none, as it does the metal SrVO₃, and VO₂, whose ions really pair."], "caution": "The crystal's structure or ground state is in some doubt; see the notes after the results.", "structure": {"cell": {"a": 8.599, "c": 20.505}, "sites": [["Mg", "6b", 0, 0, 0], ["Ti", "12c", 0, 0, 0.144], ["P", "18e", 0.2962, 0, 0.25], ["O", "36f", 0.0086, 0.1984, 0.3107], ["O", "36f", 0.0165, 0.1828, 0.9252]], "relaxed_in": "r²SCAN+U (U = 1.4 eV on Ti)", "starting_structure": "a calculated one from the Materials Project"}, "values": {"sites": {"Mg": {"Vzz_1e21_V_per_m2": -0.96, "asymmetry": 0.0, "isotope": "25Mg", "quadrupole_coupling_size_MHz": 4.6, "highest_NQR_line_MHz": 1.38}, "Ti": {"Vzz_1e21_V_per_m2": -4.37, "asymmetry": 0.0, "Vzz_axis": "along c", "isotope": "49Ti", "quadrupole_coupling_size_MHz": 26.1, "highest_NQR_line_MHz": 5.6}, "P": {"Vzz_1e21_V_per_m2": 1.22, "asymmetry": 0.41}, "O1": {"Vzz_1e21_V_per_m2": 9.63, "asymmetry": 0.03, "isotope": "17O", "quadrupole_coupling_size_MHz": 5.96, "highest_NQR_line_MHz": 1.79}, "O2": {"Vzz_1e21_V_per_m2": 9.42, "asymmetry": 0.54, "isotope": "17O", "quadrupole_coupling_size_MHz": 5.83, "highest_NQR_line_MHz": 1.67}}}, "ground_state": {"method": "r²SCAN+U", "program": "dft", "energy_above_hull_meV_per_atom": 11, "magnetic_order": "ferromagnetic", "kind_of_order_is_decided_in_this_method": false}, "notes_on_the_results": {"notes": ["The remaining notes are on the crystal's structure and ground state.", "The magnetic order is undecided, since the lowest states are too close to rank with confidence.", "The gap depends on the order: in r²SCAN+U and on the same k-points, another state, with opposed spins and no net moment, has a gap that is 0.05 eV wider.", "The electrons with a U may settle in several states, and this is the lowest that a search found in this cell."]}, "run_times": {"this_property": ["r²SCAN+U single point with electric field gradients (36 atoms, 98 k-points, spin-polarised): 25 s on 16 vCPUs (AMD EPYC)."]}}